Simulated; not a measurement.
{"formula": "W3Te2Se4", "space_group": "P3m1", "property": "spin–orbit splittings at the band edges", "method": {"name": "r²SCAN with spin–orbit coupling", "program": "dft", "known_error": "In our tests on 11 semiconductors with no atom heavier than tellurium, r²SCAN's split-off energies were typically 5% under the measured ones (in Carrier and Wei, arXiv:cond-mat/0403409), while its gaps are usually too narrow, and its spin splittings have had only one test against measurement (Sakano et al., arXiv:1205.3005)."}, "notes": ["The bands, and so the gap, were made self-consistent with spin–orbit coupling, with no atom moved.", "The remaining notes are on the crystal's structure and ground state.", "Without spin–orbit coupling, a narrow gap in r²SCAN+rVV10 of a compound of Sb, Te, Hg or Tl can be too wide as well as too narrow.", "With spin–orbit coupling a gap in r²SCAN+rVV10 is usually too narrow, so it needn't be nearer the real one than the gap without."], "values": {"r²SCAN_gap_without_the_coupling_eV": 0.77, "r²SCAN_gap_with_the_coupling_eV": 0.53, "valence_top_at": "H", "conduction_bottom_at": "H", "valence_spin_splitting_meV": 420, "conduction_spin_splitting_meV": 5}, "structure": {"cell": {"a": 3.373, "c": 20.928}, "sites": [["W", "1a", 0, 0, 0], ["W", "1a", 0, 0, 0.3598], ["W", "1b", "1/3", "2/3", 0.6708], ["Te", "1b", "1/3", "2/3", 0.0892], ["Te", "1b", "1/3", "2/3", 0.9108], ["Se", "1a", 0, 0, 0.5925], ["Se", "1a", 0, 0, 0.7492], ["Se", "1b", "1/3", "2/3", 0.2814], ["Se", "1b", "1/3", "2/3", 0.4381]], "relaxed_in": "r²SCAN+rVV10", "starting_structure": "a calculated one from the Alexandria database"}, "ground_state": {"method": "r²SCAN+rVV10", "program": "dft", "energy_above_hull_meV_per_atom": 50, "magnetic_order": "none"}, "notes_on_the_results": {"notes": ["Without the coupling, neither edge is a threefold level that lies clear of the other bands, so no split-off energy is given.", "Spins at the valence edge: the band's two branches lie 417 meV apart, with their spins along [0 0 1]. The edge is a valley away from the k-points at which time reversal makes them meet, so it has no linear coefficient. Of such points the band comes nearest to the edge at L, 320 meV lower, near which its branches part by 2αk, with α of 1.65 eV Å along [0 1 0] and next to nothing across it.", "Spins at the conduction edge: the band's two branches lie 4.6 meV apart. The edge is a valley away from the k-points at which time reversal makes them meet, so it has no linear coefficient."]}, "run_times": {"this_property": ["r²SCAN single point, 2 runs (9 atoms): 13 s (98 k-points) and 19 s (242 k-points) on 4 vCPUs (AMD EPYC).", "r²SCAN single point with band energies, 2 runs (9 atoms, 144 k-points): 17 s (bands at 20 k-points) and 39 s (bands at 101 k-points) on 4 vCPUs (AMD EPYC).", "r²SCAN+SOC single point with band energies (9 atoms, 144 k-points, with a search for the band edges over many further k-points): 40 s on 16 vCPUs (AMD EPYC).", "Together these used 17 vCPU-minutes."]}}